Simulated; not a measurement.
{"formula": "TiRhSb", "space_group": "F-43m", "property": "spin–orbit splittings at the band edges", "method": {"name": "r²SCAN with spin–orbit coupling", "program": "dft", "known_error": "In our tests on 11 semiconductors with no atom heavier than tellurium, r²SCAN's split-off energies were typically 5% under the measured ones (in Carrier and Wei, arXiv:cond-mat/0403409), while its gaps are usually too narrow, and its spin splittings have had only one test against measurement (Sakano et al., arXiv:1205.3005)."}, "notes": ["The bands, and so the gap, were made self-consistent with spin–orbit coupling, with no atom moved."], "caution": "The crystal's structure or ground state is in some doubt; see the notes after the results.", "values": {"r²SCAN_gap_without_the_coupling_eV": 0.94, "r²SCAN_gap_with_the_coupling_eV": 0.9, "valence_top_at": "Γ", "conduction_bottom_at": "X", "valence_split_off_energy_eV": 0.13, "valence_spin_splitting_meV": 0, "conduction_spin_splitting_meV": 0, "conduction_spin_splitting_coefficient_α_eV_Å": "under 0.05"}, "structure": {"cell": {"a": 6.105}, "sites": [["Ti", "4a", 0, 0, 0], ["Rh", "4c", 0.25, 0.25, 0.25], ["Sb", "4b", 0.5, 0.5, 0.5]], "relaxed_in": "r²SCAN", "starting_structure": "a calculated one from the Materials Cloud three-dimensional crystals database, as copied in the data set Massive Atomic Diversity"}, "ground_state": {"method": "r²SCAN", "program": "dft", "energy_above_hull_meV_per_atom": 0, "magnetic_order": "none"}, "notes_on_the_results": {"notes": ["Without the coupling, the valence edge at Γ is a threefold level. With it, the edge there is fourfold, counting spins, and a twofold level lies 135 meV lower, which is the split-off energy.", "Without the coupling, the conduction edge isn't a threefold level that lies clear of the other bands, so it gets no split-off energy.", "Spins at the valence edge: the band's two branches lie within 1 meV of each other. At Γ the level is fourfold, or nearly, so no one Rashba coefficient describes it.", "Spins at the conduction edge: the band's two branches lie within 1 meV of each other. Near X they have no splitting that is linear in k, or one with a coefficient under 0.05 eV Å.", "The remaining notes are on the crystal's structure and ground state.", "Without spin–orbit coupling, a narrow gap in r²SCAN of a compound of Sb, Te, Hg or Tl can be too wide as well as too narrow."]}, "run_times": {"this_property": ["r²SCAN+SOC single point with band energies (3 atoms, 7×7×7 k-mesh, with a search for the band edges): 13 s on 4 vCPUs (AMD EPYC)."]}}